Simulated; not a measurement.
{"property": "XPS core-level shifts at a defect", "host": "SiGe, ordered as zinc blende (the real alloy is random)", "formula": "SiGe", "space_group": "F-43m", "defect": "a vacancy of Ge next to an interstitial O", "symbol": "v_Ge–O_i(0)", "charge": 0, "series": ["Core-level shifts of O in SiGe, ordered as zinc blende (the real alloy is random)", "Core-level shifts of the host's atoms around an interstitial guest next to a vacancy of Ge in SiGe, ordered as zinc blende (the real alloy is random)"], "method": "Every value is calculated by DFT, and not measured, in the plane-wave PAW program VASP 6.6.1. The cell has 216 sites, on a lattice from r²SCAN in our DFT code, with one mean-value k-point, a cutoff of 410 eV, a finer grid for the density than usual and the PAW files Ge_GW, O and Si_GW. The Ge that gets a hole has Ge_d_GW instead, whose d shell is in the valence, both with the hole and without, but not in the relaxation or the table of atoms. The start is the lowest state of this charge in an earlier search of many sites, shapes and spins, in r²SCAN and HSE06. Its relaxation is in the meta-GGA r²SCAN, as a closed shell. That state's bonds, charges and core levels are used to choose at most three atoms, within 5.5 Å of the defect. On that structure, r²SCAN, the screened hybrid HSE06 and the GGA PBEsol give each one's binding energy as the difference of two total energies (ΔSCF), without and with a whole core hole. Its electron leaves the cell, the valence electrons relax, and the atoms and the other core electrons are held. The hole has no spin, and there is no spin–orbit coupling. Such an energy holds a constant of the PAW file, so only its shift is given, from a reference in the same supercell. Our own code aligns each cell with the perfect one by its far atoms' core levels, and takes out the potential of a charged defect's images, as Kumagai and Oba's point charges (Phys. Rev. B 89, 195205) in the crystal's calculated static permittivity. Bader charges are from critic2, with the smooth valence density summed in the whole density's basins, so they can differ from all-electron ones. The warm-ups start from neutral atoms' density, which in a charged cell draws a harmless warning from VASP's mixer (BRMIX).", "definitions": "A positive shift is to a higher binding energy. It's that between two peaks of one sample, with one Fermi level, in the limit of few defects. A defect that moves the Fermi level also moves all the peaks together, which isn't counted. A charged defect's own potential is counted, with no screening by free carriers or by a nearby defect of the other sign. The initial-state part is from the Kohn–Sham core level in the ground state, and the screening part is the rest, which is negative where the electrons screen the hole better than at the reference. The final state is the one that an SCF with a closed shell reached, and there are no satellites, widths or intensities. Few atoms lie beside a dilute defect, so a shift doesn't show that its peak could be seen. A small v is a vacancy.", "lab_check": "This method missed its lab check, whose mark was a mean miss of 25%. On 36 shifts of a host's atom with one or two known bonds changed, r²SCAN's mean miss was 0.63 eV, or 56% of the measured shifts' mean size (59% in HSE06 and 52% in PBEsol). Of the 34 that were measured at 0.3 eV or more, it gave 33 the right sign and 1 almost no shift, but it gave the smaller shift of Si–H in silicon the wrong sign. All are lines of O, C, Si, Ge or As, so no metal's line was checked, and none was measured at a lone defect in a bulk crystal. They are of the same bond at a surface, at an interface or in a film, where its strain, screening and charge differ. Our shift was too large in 13 of the 14 where our defect was charged (mostly O–H), and too small in 15 of the 22 where it was neutral. On 6 shifts between two forms of a guest, mostly in heavily doped or implanted samples, r²SCAN's mean miss was 2.55 eV (89%), with every sign right. Most of that miss is from two shifts in SiO₂ between forms of opposite charge, which it made about 2.5 times too large.", "known_error": "In our tests in r²SCAN, a cell about twice as large moved 35 shifts at 16 charged defects by a mean 0.02 eV (1.5% of their mean size) and at most 0.08, and 12 shifts at 6 neutral ones by a mean 0.04 eV (6%) and at most 0.15, at a deep defect in silicon. A cutoff of 600 eV with harder PAW files for the light elements moved 20 shifts by a mean 0.01 eV (0.7%). Like atoms' core levels in the perfect cells differ by up to 0.04 eV, and mostly by under 0.01, so a shift of under 0.1 eV means little. Searching 61 defects again, with three times the random moves, found a lower state at 7 of their 183 stable charges (4%).", "notes": ["With one k-point, atoms that should be alike beside a deep defect in silicon can differ in their places and shifts, and the most shifted of them is the one given. This host's narrow gap probably gives it the same error.", "In our tests on a few gas molecules, the frozen core of this PAW file for Si made Si 2p shifts about 10% larger than all-electron ΔSCF's in PySCF with bonds to F or Cl, and about 20% with bonds to O."], "lines": [{"line": "O 1s", "atom": "O1", "which": "the defect's own O", "neighbours_in_r²SCAN": "2 Si at 1.69 Å", "Bader_charge_in_r²SCAN_e": -1.67, "against": "the line of O_i(0) in the same crystal", "note": "With the hole the far atoms feel only part of the charge that they do of a hole in the perfect crystal (62% in PBEsol). So some charge may have fallen towards that hole, or another final state may lie close by, and this shift is less sure.", "shift_eV": {"r²SCAN": 0.89, "HSE06": 0.92, "PBEsol": 0.81}, "agreement_between_methods": "The three methods agree on the sign. They span 0.11 eV, or 13% of their mean size.", "parts_in_r²SCAN_eV": {"initial_state": 0.93, "screening": -0.04}, "alignment_and_images_included_in_r²SCAN_eV": -0.05, "reference_sites_in_r²SCAN": [{"neighbours": "1 Si at 1.61 Å and 1 Ge at 1.80 Å"}]}, {"line": "Si 2p", "atom": "Si2", "which": "the Si whose bonds the defect changes most, or one of several such, which is on or near a site of its own, 1.7 Å from the nearest part of the defect", "neighbours_in_r²SCAN": "1 O at 1.69 Å and 3 Ge at 2.39 to 2.53 Å", "Bader_charge_in_r²SCAN_e": 1.07, "against": "the line of Si in the perfect crystal", "note": "With the hole the far atoms feel only part of the charge that they do of a hole in the perfect crystal (64% in PBEsol). So some charge may have fallen towards that hole, or another final state may lie close by, and this shift is less sure.", "shift_eV": {"r²SCAN": 1.02, "HSE06": 1.05, "PBEsol": 0.91}, "agreement_between_methods": "The three methods agree on the sign. They span 0.14 eV, or 14% of their mean size.", "parts_in_r²SCAN_eV": {"initial_state": 0.82, "screening": 0.2}, "alignment_and_images_included_in_r²SCAN_eV": -0.04, "reference_sites_in_r²SCAN": [{"neighbours": "4 Ge at 2.40 Å", "Bader_charge_e": 0.35}]}, {"line": "Ge 2p", "atom": "Ge10", "which": "of the Ge at and around the defect, the one with the largest initial-state shift, which is on or near a site of its own, 3.6 Å from the nearest part of the defect", "neighbours_in_r²SCAN": "4 Si at 2.42 to 2.53 Å", "Bader_charge_in_r²SCAN_e": -0.24, "against": "the line of Ge in the perfect crystal", "shift_eV": {"r²SCAN": 0.04, "HSE06": 0.08, "PBEsol": 0.02}, "agreement_between_methods": "The three methods agree that it's within 0.1 eV of zero. They span 0.06 eV.", "parts_in_r²SCAN_eV": {"initial_state": 0.09, "screening": -0.05}, "alignment_and_images_included_in_r²SCAN_eV": -0.04, "reference_sites_in_r²SCAN": [{"neighbours": "4 Si at 2.40 Å", "Bader_charge_e": -0.35}]}], "structure_in_r²SCAN": {"shape": "One O lies between the sites, with 2 Si at 1.69 Å. A 4-fold site of Ge is empty, 1.16 Å from the O.", "largest_force_eV_per_Å": 0.03, "triplet_above_the_closed_shell_at_this_structure_and_k_point_eV": 0.69, "references": {"O_i(0)": "One O lies between the sites, with 1 Si at 1.61 Å and 1 Ge at 1.80 Å. Of the host's other atoms, these have drawn apart: Ge–Si from 2.40 to 3.29 Å."}, "primitive_cell_Å": ["2.7734 -2.7734 0.0000", "-2.7734 0.0000 -2.7734", "2.7734 2.7734 0.0000"], "supercell_matrix": [[3, 6, 3], [3, 0, 3], [3, 0, -3]], "nearest_image_Å": 16.6}, "run_times": ["r²SCAN relaxation in VASP, with core levels and a triplet's single point, 2 runs (216 to 217 atoms): 3,219 to 3,457 s each on 16 vCPUs (AMD EPYC).", "r²SCAN relaxation of the perfect cell in VASP, with core levels (216 atoms): 697 s on 16 vCPUs (AMD EPYC).", "r²SCAN single point in VASP, and its Bader charges in critic2, 3 runs (216 to 217 atoms): 859 to 1,394 s each on 16 vCPUs (AMD EPYC, Intel Xeon).", "r²SCAN single points without a core hole and with each, in VASP, from a semilocal warm-up, 5 runs (216 to 217 atoms): 925 to 2,234 s each on 16 vCPUs (AMD EPYC, Intel Xeon).", "HSE06 single point without a core hole, in VASP, from a semilocal warm-up, 5 runs (216 to 217 atoms): 1,475 to 2,545 s each on 16 vCPUs (AMD EPYC, Intel Xeon).", "HSE06 single point with a core hole, in VASP, from a semilocal warm-up, 6 runs (216 to 217 atoms): 1,318 to 2,603 s each on 16 vCPUs (AMD EPYC).", "PBEsol single points without a core hole and with each, in VASP, from a semilocal warm-up, 5 runs (216 to 217 atoms): 280 to 1,462 s each on 16 vCPUs (AMD EPYC, Intel Xeon).", "PBEsol single point without a core hole, in VASP, from a semilocal warm-up (216 atoms): 227 s on 16 vCPUs (Intel Xeon)."]}